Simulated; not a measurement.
{"formula": "Sr2NiPd4Sn3", "space_group": "P-4m2", "property": "Bader charges", "method": {"name": "r²SCAN, with Bader's analysis of the density", "program": "our DFT code", "known_error": "In our tests on over 100 crystals, our DFT code's and VASP's mean charges of an element differed by 0.01 e in the median, and by about 0.3 e at most, in perchlorates, where our DFT code's match a calculation with all the electrons."}, "notes": ["Sites are numbered by element in the order of the structure's list, and are given only where an element's atoms differ by 0.05 e or more.", "A Bader charge is not an oxidation state: in a salt it's usually smaller, and in an alloy it also counts how the atoms share the space.", "Our own script averages the atoms' charges, and gives any maximum of the density on a bond between two like atoms of a non-metal or metalloid to those atoms.", "Electrons between the atoms, as in an electride, count as an atom's unless the density has a maximum there.", "The values leave out spin–orbit coupling.", "The remaining notes are on the crystal's structure and ground state.", "r²SCAN can give a metal moments that are too large, or that the real one lacks, and can choose the wrong order."], "caution": "The crystal's structure or ground state is in some doubt; see the notes after the results.", "values": {"mean_charges_e": {"Sr": 1.42, "Ni": -0.04, "Pd": -0.84, "Sn": 0.18}, "charges_of_unlike_sites_e": {"Pd1": -0.73, "Pd2": -0.72, "Pd3": -0.95}, "mean_basin_volumes_Å3": {"Sr": 19.2, "Ni": 17.0, "Pd": 23.6, "Sn": 23.5}}, "structure": {"cell": {"a": 4.519, "c": 10.788}, "sites": [["Sr", "2g", 0, 0.5, 0.2423], ["Ni", "1a", 0, 0, 0], ["Pd", "1c", 0.5, 0.5, 0.5], ["Pd", "1d", 0, 0, 0.5], ["Pd", "2g", 0, 0.5, 0.8753], ["Sn", "1b", 0.5, 0.5, 0], ["Sn", "2g", 0, 0.5, 0.6292]], "relaxed_in": "r²SCAN", "starting_structure": "a calculated one from the Alexandria database"}, "ground_state": {"method": "r²SCAN", "program": "our DFT code", "energy_above_hull_meV_per_atom": 90, "magnetic_order": "antiferromagnetic", "kind_of_order_is_decided_in_this_method": false}, "notes_on_the_results": {"notes": ["The remaining notes are on the crystal's structure and ground state.", "The magnetic order is undecided, since the lowest states are too close to rank with confidence.", "In its magnetic order, a distortion strains the crystal by up to 0.4% and shifts atoms by up to 0.04 Å, which is averaged out in the structure that is given."]}, "run_times": {"this_property": ["Our DFT code, r²SCAN single point with Bader charges (20 atoms, 256 k-points, spin-polarised): 3.3 min on 16 vCPUs (Intel Xeon)."]}}